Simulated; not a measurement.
{"formula": "AuGaCr4S8", "space_group": "F-43m", "property": "Mössbauer parameters", "of": {"nucleus": "197Au"}, "method": {"name": "r²SCAN", "program": "dft", "known_error": "Those of linear gold(I) were 11 to 38% too small, and those of square-planar gold(III) up to 1.9 mm/s off, most of all where the measured one is near zero. These runs use the DFT code's usual PAW data, as the ground state did."}, "notes": ["The hyperfine field rests on the calculated magnetic order, leaves out its orbital and dipolar parts, which can be as large, and isn't given as a value. It has hardly been tested at this nucleus, and may be several times off.", "Spin–orbit coupling is left out, which can move the gradients at and beside Au. In our tests it moved some heavy elements' by next to nothing, and Bi's in Bi₂Se₃ by over half.", "The gradients are those of the magnetic state, whose order, uneven filling of the orbitals or slight distortion can give a site a gradient or an asymmetry that the structure's symmetry forbids.", "The line was fitted to shifts from −1.47 to +2.45 mm/s, so one outside that range may be further off.", "The remaining notes are on the crystal's structure and ground state.", "r²SCAN can choose the wrong magnetic order, or give one to a crystal that really has none."], "caution": "The crystal's structure or ground state is in some doubt; see the notes after the results.", "structure": {"cell": {"a": 10.072}, "sites": [["Au", "4a", 0, 0, 0], ["Ga", "4c", 0.25, 0.25, 0.25], ["Cr", "16e", 0.6279, 0.6279, 0.6279], ["S", "16e", 0.3829, 0.3829, 0.3829], ["S", "16e", 0.8615, 0.8615, 0.8615]], "relaxed_in": "r²SCAN", "starting_structure": "a guess, made by putting other elements into another crystal's structure, and relaxing or resizing it with learned potentials"}, "values": {"sites": {"Au": {"isomer_shift_mm_per_s": null, "quadrupole_splitting_mm_per_s": 0.09, "Vzz_1e21_V_per_m2": 0.85, "asymmetry": 0, "Vzz_axis": "along ⟨100⟩", "contact_hyperfine_field_T": null}}}, "ground_state": {"method": "r²SCAN", "program": "dft", "energy_above_hull_meV_per_atom": 7, "magnetic_order": "antiferromagnetic"}, "notes_on_the_results": {"notes": ["The parameters are for atoms at rest. Velocities are for the γ ray of 77.3 keV. The splitting has the sign of eQVzz, for the ground level's tabulated quadrupole moment Q of +547 mb (Stone, IAEA, INDC(NDS)-0833, 2021).", "At Au the isomer shift comes out as −1.57 mm/s.", "At Au the calculation gives a contact hyperfine field of zero.", "By Löwdin's projections in the DFT code, Au's d orbitals hold 9.69 electrons, and dxy + dx²−y² − (dxz + dyz)/2 − dz² is 0.00, with z along the axis of Vzz. These counts move charge from anions to cations, so they compare only between sites with like neighbours, and to about 0.03 electron. A positive imbalance makes Vzz more positive, but uneven p orbitals, which aren't counted, often outweigh it.", "The isomer shift is against a source in Pt, from the density at the nucleus by a straight line that is fitted to the measured shifts of 12 sites. It misses those by nearly a fifth of their range, so the shift isn't given as a value.", "The structure's symmetry would allow no gradient at Au, but the magnetic order, or a distortion too slight to be shown, breaks that symmetry.", "The remaining notes are on the crystal's structure and ground state.", "In its magnetic order, a distortion strains the crystal by up to 0.3%, which is averaged out in the structure that is given.", "Without a U, the gap in r²SCAN of a compound with moments on an open d shell can be several times too narrow."]}, "run_times": {"this_property": ["r²SCAN single point with electric field gradients (28 atoms, 108 k-points, spin-polarised): 3.2 min on 4 vCPUs (Intel Xeon).", "r²SCAN single point (28 atoms, 108 k-points, spin-polarised): 61 s on 16 vCPUs (AMD EPYC).", "Together these used 29 vCPU-minutes."]}}